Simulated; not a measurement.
{"formula": "LuFe2", "space_group": "Fd-3m", "property": "an error bar on a formation energy", "method": {"name": "BEEF-vdW's ensemble, starting from the crystal as relaxed in r²SCAN", "program": "VASP 6.6.1", "settings": {"compare": "elements"}, "run_in": "BEEF-vdW", "as_run": ["Energies in BEEF-vdW, by VASP. Each spread is one standard deviation over its ensemble of functionals, with the structures and densities held.", "The crystal was relaxed again in BEEF-vdW, from its ground state's magnetic order, and its volume grew by 0.2%."], "by_quantity": ["formation energy: BEEF-vdW, with its ensemble's spread"], "in_general": "The crystal, its elements and competing phases are relaxed in BEEF-vdW, which has an ensemble of variants (Wellendorff et al., 2012). All variants are GGAs with the same dispersion, so their spread misses shared errors. Of our 124 nonmagnetic compounds, 65% had a measured enthalpy within one spread. BEEF-vdW's formation enthalpies averaged 0.18 eV per atom too shallow for insulators, 0.12 for carbides, nitrides and borides, and about right for intermetallics. VASP gives the energies, their parts, forces and stresses, and ASE makes the ensemble's members from the parts. Our own scripts step the structures to their minima, take differences between phases, and work out the members' spread and shares."}, "notes": ["Energies in BEEF-vdW, by VASP. Each spread is one standard deviation over its ensemble of functionals, with the structures and densities held.", "It wasn't set against any competing phase.", "All the ensemble's functionals are GGAs, so its spread leaves out what a U or exact exchange would do to d or f electrons with moments. Our 124 test compounds had no moments."], "structure": {"origin_choice": 2, "cell": {"a": 7.214}, "sites": [["Lu", "8a", 0.125, 0.125, 0.125], ["Fe", "16d", 0.5, 0.5, 0.5]], "relaxed_in": "r²SCAN", "starting_structure": "a calculated one from the Materials Project"}, "values": {"formation_energy_in_BEEF-vdW_in_eV_per_atom": -0.14, "spread_of_the_formation_energy_over_BEEF-vdW's_ensemble_in_eV_per_atom": 0.045}, "notes_on_the_results": {"notes": ["The crystal was relaxed again in BEEF-vdW, from its ground state's magnetic order, and its volume grew by 0.2%.", "Formation energy: −0.140 eV per atom, with a spread of 0.045, from hcp Lu (space group P6_3/mmc) and ferromagnetic bcc Fe (space group Im-3m)."], "on_the_method": {"uncertainty_of_the_calculation": {"formation energy": "0.05 eV per atom"}}}, "run_times": {"this_calculation": ["VASP, BEEF-vdW single point, 2 runs (6 atoms, spin-polarised): 54 s (4×4×4 k-mesh, light settings) and 2.1 min (8×8×8 k-mesh) on 16 vCPUs.", "The learned potential PET-OMat, finite-difference Hessian to precondition DFT's relaxation (6 atoms): 8 s on 4 vCPUs (AMD EPYC).", "VASP, BEEF-vdW relaxation (6 atoms, 6×6×6 k-mesh, spin-polarised, 5 steps): 4.8 min on 16 vCPUs (Intel Xeon).", "VASP, BEEF-vdW single point with its error ensemble, 3 runs: from 33 s (1 atom, 21×21×21 k-mesh, spin-polarised) to 2.0 min (6 atoms, 8×8×8 k-mesh, spin-polarised) on 16 vCPUs (AMD EPYC), summing to 3.8 min.", "Together these used 3.1 vCPU-hours."]}}